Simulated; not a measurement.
{"formula": "C12H10Cl2HgN4", "space_group": "P-1", "property": "Bader charges", "method": {"name": "r²SCAN+rVV10, with Bader's analysis of the density", "program": "our DFT code", "known_error": "In our tests on over 100 crystals, our DFT code's and VASP's mean charges of an element differed by 0.01 e in the median, and by about 0.3 e at most, in perchlorates, where our DFT code's match a calculation with all the electrons."}, "notes": ["Sites are numbered by element in the order of the structure's list, and are given only where an element's atoms differ by 0.05 e or more.", "A Bader charge is not an oxidation state: in a salt it's usually smaller, and in an alloy it also counts how the atoms share the space.", "Our own script averages the atoms' charges, and gives any maximum of the density on a bond between two like atoms of a non-metal or metalloid to those atoms.", "The values leave out spin–orbit coupling.", "The remaining notes are on the crystal's structure and ground state.", "The gap in r²SCAN+rVV10 is typically 20 to 30% too narrow, by our tests."], "structure": {"cell": {"a": 7.66, "b": 8.823, "c": 10.919, "alpha": 102.89, "beta": 96.69, "gamma": 110.5}, "sites": [["Hg", "2i", 0.0177, 0.4189, 0.2972], ["C", "2i", 0.1779, 0.0816, 0.27], ["C", "2i", 0.2116, 0.1379, 0.151], ["C", "2i", 0.2117, 0.3396, 0.0485], ["C", "2i", 0.2491, 0.9434, 0.5932], ["C", "2i", 0.265, 0.0504, 0.0502], ["C", "2i", 0.2705, 0.2628, 0.9453], ["C", "2i", 0.2686, 0.1116, 0.6048], ["C", "2i", 0.2957, 0.1148, 0.946], ["C", "2i", 0.4022, 0.9031, 0.6304], ["C", "2i", 0.4009, 0.7936, 0.3124], ["C", "2i", 0.4227, 0.9609, 0.3219], ["C", "2i", 0.4429, 0.2458, 0.6516], ["N", "2i", 0.1173, 0.7885, 0.2511], ["N", "2i", 0.1836, 0.2791, 0.1495], ["N", "2i", 0.2105, 0.6945, 0.2686], ["N", "2i", 0.242, 0.949, 0.2816], ["H", "2i", 0.0255, 0.0334, 0.2696], ["H", "2i", 0.11, 0.8417, 0.5527], ["H", "2i", 0.1437, 0.1371, 0.5761], ["H", "2i", 0.1854, 0.4531, 0.0502], ["H", "2i", 0.25, 0.1893, 0.3554], ["H", "2i", 0.2916, 0.318, 0.8665], ["H", "2i", 0.2826, 0.9342, 0.0517], ["H", "2i", 0.3387, 0.0485, 0.8666], ["H", "2i", 0.3863, 0.774, 0.6211], ["H", "2i", 0.4583, 0.3744, 0.6585], ["Cl", "2i", 0.2138, 0.4522, 0.4965], ["Cl", "2i", 0.2612, 0.6507, 0.8575]], "relaxed_in": "r²SCAN+rVV10", "starting_structure": "a measured one from the Crystallography Open Database"}, "values": {"mean_charges_e": {"Hg": 0.9, "C": 0.18, "N": -0.72, "H": 0.09, "Cl": -0.53}, "charges_of_unlike_sites_e": {"C1": 0.35, "C2": 0.55, "C3": 0.54, "C4": -0.05, "C5": -0.01, "C6": -0.01, "C7": -0.04, "C8": -0.03, "C9": 0.01, "C10": 0.43, "C11": 0.39, "C12": 0.0, "N1": -0.05, "N2": -1.32, "N3": -0.65, "N4": -0.87, "H1": 0.09, "H2": 0.07, "H3": 0.06, "H4": 0.1, "H5": 0.11, "H6": 0.1, "H7": 0.09, "H8": 0.08, "H9": 0.12, "H10": 0.11}, "mean_basin_volumes_Å3": {"Hg": 22.4, "C": 10.2, "N": 12.9, "H": 6.3, "Cl": 33.2}}, "ground_state": {"method": "r²SCAN+rVV10", "program": "our DFT code", "energy_above_hull_meV_per_atom": 284, "magnetic_order": "none"}, "notes_on_the_results": {"notes": ["The remaining notes are on the crystal's structure and ground state.", "Its volume ends 5% smaller than in the measured structure from which it began. The calculation leaves out thermal and zero-point expansion."]}, "run_times": {"this_property": ["Our DFT code, r²SCAN+rVV10 single point with Bader charges (58 atoms, 60 k-points): 41 s on 16 vCPUs (AMD EPYC)."]}}